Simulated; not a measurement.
{"material": "amorphous SiO₂/largely crystalline HfO₂ with an oxide layer of 50% Sc and 50% Zr", "family": "dipole layers between amorphous silica and largely crystalline hafnia", "design": {"dopant": "Sc", "codopant": "Zr", "share": 50}, "added_cations_1e14_per_cm2": {"Sc": 3.63, "Zr": 3.63}, "method": "Learned potentials made this structure. NEP89 quenched the two films, and PET-MAD relaxed them, and then, with every mass set to 25 u, melted the middle of the stack at 5000 K, held it at 3200 K for 4.5 ps, cooled it to 1400 K in 9 ps and then to 100 K, and relaxed it. r²SCAN at 500 eV (PAW, Γ point, dipole correction) then relaxed it for up to 12 steps, towards 0.12 eV/Å. Atoms tagged 0 stayed where the potentials put them, and those tagged 2 moved as one body. The undoped stacks' and crystalline oxides' values were calculated beforehand in the DFT code, with the same PAW files. A threshold shift is the vacuum step of a blank, which is the same stack with a layer of HfO₂, less this stack's.", "check_against_measurements": "This method missed its check: for six elements, differences between mean shifts were 0.32 V off, where 0.25 was allowed and predicting no change gives 0.44. That supports a large change's direction, and not its size. The other quantities are unchecked. Measured with Sc alone, in other stacks: −0.05 V for a whole film of its oxide, with fixed charge taken out (Adachi et al., ECS Transactions 11(4), 157, 2007). No measured shift was compared for Zr.", "limits": "There is no silicon channel, gate metal or fixed charge, and the layer was put at the interface by hand. The potentials have no explicit long-range electrostatics. PET-MAD's energies favour large dipoles more than r²SCAN's do, so it probably exaggerates differences between layers. The slab's free faces can set its gap. The melt's height is fixed by an assumed volume for each oxide, which the added thickness mostly repeats.", "note": "This is one small glass. Its step scatters from glass to glass by 0.6 to 1.2 V, depending on the layer, so only the mean of many is a prediction. A state's shares are as the DFT code divides it among the atoms, and another division would give other shares.", "zero_of_the_shifts": "The blank only adds HfO₂ to HfO₂, which should shift nothing, yet its vacuum step lies 0.26 ± 0.05 V from that of the stack with no layer, for an unknown cause. So the zero of these shifts is unsure by about that much, and those from the blank were mostly more negative than the measured ones. This layer's mean shift is negative from the blank and positive from the stack with no layer, so the calculation doesn't show which way it moves a threshold.", "threshold_shift_of_all_cells_V": {"mean": -0.01, "standard_error": 0.059, "cells": 127, "mean_from_the_stack_with_no_layer": 0.251}, "r2SCAN": {"vacuum_step_hafnia_less_silica_eV": -1.107, "slab_gap_eV": 4.012, "highest_filled_state_shares": {"O": 0.95, "Si": 0.0, "Hf": 0.04, "Sc": 0.0, "Zr": 0.0}, "lowest_empty_state_shares": {"O": 0.42, "Si": 0.0, "Hf": 0.57, "Sc": 0.0, "Zr": 0.0}, "threshold_shift_V": -0.568, "largest_force_left_eV_per_angstrom": 0.071, "dopants": {"Sc": {"effective_coordination_number": 4.91, "oxygen_bond_angstrom": 2.089, "share_of_its_oxygens_on_Si": 0.62, "share_of_its_oxygens_on_Hf": 0.38}, "Zr": {"effective_coordination_number": 5.04, "oxygen_bond_angstrom": 2.075, "share_of_its_oxygens_on_Si": 0.38, "share_of_its_oxygens_on_Hf": 0.67}}, "Si_O_Si_bridges": 39, "oxygens_on_one_Si": 18, "O_O_bonds": 0}, "structure_from_the_learned_potentials": {"cell_angstrom": [10.5, 10.5, 29.0], "elements": "O O O Si O O O Si Si Si O O O O Si O O O O O O O O O O Si Si O O O Si Si O Si O O Si O O O Si Si Si O Si O O Si O O O O O O O O Si O Si O O Si Si O Si O Si Si O Si O O O Hf O O Hf O O Hf O O O Hf O O Hf Hf Hf O O Hf Hf O O O Hf Hf O O O O O O O Hf O Hf Hf Hf O O O O O O O Hf O O Hf O O Hf O Hf O O O Hf Hf O Hf O O O O O O O O Hf Hf O O O O Sc O O O O O O Zr Zr O Zr Sc Zr Sc O O O O Sc", "tags": "1001110110101101100000101001101011100010000010100111001000101100001101112212211111121222211122112122221221111212122211112211211111112121122221211111111111111111111111", "positions_angstrom": [[5.812, 3.201, 15.244], [8.244, 7.063, 5.153], [1.873, 1.411, 6.972], [3.197, 3.947, 12.072], [8.01, 4.775, 15.078], [2.415, 6.179, 10.07], [1.326, 9.439, 7.241], [7.79, 6.205, 11.111], [9.698, 2.598, 9.571], [7.905, 9.722, 8.448], [6.297, 6.1, 11.698], [9.821, 8.393, 6.431], [8.372, 7.704, 11.422], [10.24, 9.519, 11.68], [4.308, 3.884, 6.361], [8.242, 0.683, 18.799], [5.976, 3.053, 9.975], [9.495, 9.501, 8.778], [7.973, 9.884, 5.237], [5.726, 4.216, 5.638], [7.394, 2.097, 5.505], [3.8, 10.243, 7.466], [8.347, 1.918, 10.173], [7.485, 3.846, 7.554], [7.611, 5.876, 9.517], [7.238, 3.66, 5.941], [0.405, 1.994, 6.721], [0.42, 2.228, 10.548], [6.095, 8.507, 12.918], [1.698, 5.361, 7.708], [5.367, 7.085, 12.578], [2.68, 9.256, 8.089], [3.602, 3.869, 10.518], [1.289, 9.502, 11.153], [2.37, 5.538, 15.235], [7.784, 0.582, 7.567], [1.443, 4.853, 6.177], [3.001, 4.612, 5.667], [5.63, 8.072, 18.028], [8.394, 4.509, 5.163], [8.338, 4.94, 8.412], [3.43, 1.327, 7.361], [1.965, 6.646, 8.647], [0.536, 7.417, 8.704], [7.007, 2.319, 11.016], [4.382, 4.26, 7.965], [9.411, 4.173, 9.382], [0.031, 8.687, 7.834], [7.431, 8.528, 7.409], [2.089, 9.496, 9.698], [1.844, 0.36, 11.892], [6.38, 1.031, 11.776], [0.649, 3.451, 6.084], [0.347, 5.81, 5.374], [7.03, 9.711, 9.758], [4.195, 2.248, 6.274], [9.213, 5.822, 5.689], [9.158, 5.789, 7.316], [4.784, 7.343, 16.812], [9.852, 1.128, 5.841], [2.613, 5.461, 12.407], [1.008, 1.786, 11.99], [8.248, 0.815, 6.013], [3.086, 7.684, 8.028], [8.273, 8.459, 5.994], [10.147, 2.132, 8.116], [2.74, 6.786, 11.506], [4.494, 3.29, 9.312], [3.798, 1.894, 8.834], [0.794, 5.209, 15.341], [1.577, 7.922, 11.815], [4.136, 7.539, 11.601], [9.302, 1.083, 21.572], [5.378, 9.92, 22.272], [7.488, 3.156, 12.381], [4.104, 2.777, 23.47], [5.577, 6.241, 21.96], [0.175, 10.097, 19.625], [9.587, 7.934, 21.112], [4.147, 4.196, 19.307], [8.256, 3.001, 17.668], [5.273, 2.573, 19.926], [0.776, 8.358, 17.484], [2.998, 7.803, 23.216], [2.868, 0.965, 17.287], [1.21, 4.453, 21.777], [5.471, 2.707, 21.93], [7.932, 1.041, 23.108], [0.54, 6.45, 21.76], [0.156, 2.548, 19.876], [5.216, 3.526, 17.643], [6.841, 9.779, 18.436], [2.758, 4.456, 23.079], [3.559, 9.758, 23.665], [8.907, 3.748, 21.236], [7.28, 6.985, 20.898], [0.139, 2.652, 22.037], [4.025, 0.935, 19.407], [6.177, 8.189, 22.761], [7.026, 6.028, 23.457], [3.964, 4.36, 21.434], [6.492, 4.426, 21.553], [3.339, 7.259, 17.613], [8.892, 9.562, 23.07], [1.303, 8.398, 22.307], [1.404, 6.485, 18.257], [7.326, 10.334, 16.494], [4.022, 7.94, 19.525], [8.81, 2.466, 19.614], [8.153, 7.662, 22.631], [2.894, 9.72, 19.267], [9.3, 2.71, 23.589], [0.053, 5.349, 13.879], [1.627, 2.786, 23.642], [1.728, 6.212, 23.521], [1.282, 0.794, 22.101], [7.608, 5.567, 18.204], [8.528, 6.81, 19.354], [10.325, 1.729, 13.089], [7.711, 7.865, 15.477], [10.389, 9.891, 21.508], [4.031, 7.83, 21.558], [5.373, 0.669, 17.939], [4.691, 1.812, 16.355], [6.315, 0.098, 23.847], [6.934, 4.398, 16.792], [5.458, 9.593, 20.094], [2.829, 2.539, 19.208], [2.356, 4.702, 18.131], [8.833, 1.232, 16.659], [1.773, 2.839, 17.333], [9.941, 10.15, 15.798], [8.064, 4.354, 22.955], [3.166, 3.031, 15.848], [6.595, 0.979, 21.543], [2.128, 7.033, 20.006], [8.393, 2.112, 14.891], [6.825, 2.793, 23.438], [9.456, 6.086, 22.967], [3.981, 0.981, 21.594], [4.183, 6.069, 23.479], [6.435, 9.246, 14.89], [2.857, 1.177, 23.24], [10.339, 5.981, 19.529], [8.451, 8.395, 18.176], [7.856, 10.297, 13.569], [5.354, 0.617, 14.843], [7.331, 9.585, 11.65], [4.376, 3.669, 13.111], [4.865, 6.076, 19.792], [10.112, 8.229, 14.128], [2.008, 2.943, 12.44], [4.857, 6.307, 13.846], [0.244, 1.451, 17.433], [1.259, 10.181, 18.042], [8.996, 3.912, 13.714], [0.493, 3.73, 15.935], [4.183, 4.725, 14.867], [10.07, 7.165, 12.532], [9.544, 8.11, 16.125], [6.621, 1.792, 13.796], [0.089, 6.264, 16.402], [8.896, 5.392, 12.015], [4.794, 8.408, 15.618], [5.294, 5.844, 16.399], [9.82, 10.31, 13.721]]}, "structure_after_r2SCAN": {"cell_angstrom": [10.5, 10.5, 29.0], "elements": "O O O Si O O O Si Si Si O O O O Si O O O O O O O O O O Si Si O O O Si Si O Si O O Si O O O Si Si Si O Si O O Si O O O O O O O O Si O Si O O Si Si O Si O Si Si O Si O O O Hf O O Hf O O Hf O O O Hf O O Hf Hf Hf O O Hf Hf O O O Hf Hf O O O O O O O Hf O Hf Hf Hf O O O O O O O Hf O O Hf O O Hf O Hf O O O Hf Hf O Hf O O O O O O O O Hf Hf O O O O Sc O O O O O O Zr Zr O Zr Sc Zr Sc O O O O Sc", "tags": "1001110110101101100000101001101011100010000010100111001000101100001101112212211111121222211122112122221221111212122211112211211111112121122221211111111111111111111111", "positions_angstrom": [[5.986, 3.435, 15.182], [8.244, 7.063, 5.153], [1.873, 1.411, 6.972], [3.349, 4.034, 12.069], [8.145, 5.015, 14.954], [2.382, 6.207, 10.09], [1.326, 9.439, 7.241], [7.869, 6.344, 11.058], [9.763, 2.619, 9.576], [7.905, 9.722, 8.448], [6.396, 6.248, 11.682], [9.821, 8.393, 6.431], [8.442, 7.849, 11.345], [10.336, 9.615, 11.627], [4.308, 3.884, 6.361], [8.442, 0.945, 18.673], [6.062, 3.062, 9.872], [9.495, 9.501, 8.778], [7.973, 9.884, 5.237], [5.726, 4.216, 5.638], [7.394, 2.097, 5.505], [3.8, 10.243, 7.466], [8.446, 1.89, 10.197], [7.485, 3.846, 7.554], [7.649, 5.934, 9.49], [7.238, 3.66, 5.941], [0.405, 1.994, 6.721], [0.549, 2.326, 10.498], [6.163, 8.691, 12.832], [1.698, 5.361, 7.708], [5.445, 7.265, 12.496], [2.68, 9.256, 8.089], [3.73, 3.926, 10.512], [1.389, 9.587, 11.144], [2.501, 5.793, 15.178], [7.784, 0.582, 7.567], [1.443, 4.853, 6.177], [3.001, 4.612, 5.667], [5.788, 8.381, 17.884], [8.394, 4.509, 5.163], [8.338, 4.94, 8.412], [3.43, 1.327, 7.361], [1.965, 6.646, 8.647], [0.536, 7.417, 8.704], [7.089, 2.401, 10.962], [4.382, 4.26, 7.965], [9.401, 4.177, 9.389], [0.031, 8.687, 7.834], [7.431, 8.528, 7.409], [2.137, 9.546, 9.679], [1.951, 0.45, 11.865], [6.424, 1.165, 11.759], [0.649, 3.451, 6.084], [0.347, 5.81, 5.374], [6.998, 9.754, 9.731], [4.195, 2.248, 6.274], [9.213, 5.822, 5.689], [9.158, 5.789, 7.316], [4.936, 7.613, 16.696], [9.852, 1.128, 5.841], [2.766, 5.545, 12.401], [1.144, 1.896, 11.943], [8.248, 0.815, 6.013], [3.086, 7.684, 8.028], [8.273, 8.459, 5.994], [10.147, 2.132, 8.116], [2.82, 6.86, 11.481], [4.542, 3.282, 9.29], [3.798, 1.894, 8.834], [0.927, 5.448, 15.267], [1.689, 8.024, 11.822], [4.216, 7.626, 11.473], [9.517, 1.394, 21.455], [5.593, 10.231, 22.156], [7.596, 3.314, 12.26], [4.32, 3.088, 23.354], [5.792, 6.551, 21.844], [0.391, 10.383, 19.512], [9.797, 8.249, 20.994], [4.337, 4.499, 19.197], [8.421, 3.258, 17.56], [5.479, 2.878, 19.812], [0.944, 8.611, 17.376], [3.213, 8.114, 23.1], [3.053, 1.25, 17.229], [1.425, 4.764, 21.661], [5.686, 3.018, 21.813], [8.147, 1.351, 22.992], [0.755, 6.76, 21.643], [0.345, 2.852, 19.717], [5.384, 3.822, 17.534], [7.026, 10.056, 18.325], [2.973, 4.767, 22.963], [3.774, 10.069, 23.549], [9.118, 4.045, 21.119], [7.489, 7.295, 20.784], [0.354, 2.962, 21.92], [4.219, 1.23, 19.318], [6.392, 8.5, 22.645], [7.241, 6.339, 23.341], [4.179, 4.671, 21.318], [6.707, 4.737, 21.436], [3.505, 7.53, 17.513], [9.107, 9.872, 22.954], [1.518, 8.709, 22.191], [1.594, 6.757, 18.154], [7.478, 10.593, 16.383], [4.212, 8.232, 19.415], [8.994, 2.735, 19.519], [8.368, 7.973, 22.515], [3.102, 10.003, 19.157], [9.516, 3.021, 23.473], [0.186, 5.542, 13.797], [1.842, 3.097, 23.526], [1.943, 6.523, 23.404], [1.497, 1.105, 21.985], [7.811, 5.848, 18.091], [8.728, 7.083, 19.258], [10.448, 1.86, 13.019], [7.813, 8.105, 15.429], [10.604, 10.201, 21.392], [4.246, 8.141, 21.442], [5.571, 0.971, 17.852], [4.851, 2.066, 16.276], [6.53, 0.408, 23.731], [7.113, 4.664, 16.706], [5.671, 9.889, 19.983], [3.028, 2.827, 19.135], [2.544, 4.976, 18.037], [8.999, 1.48, 16.561], [1.931, 3.102, 17.282], [10.069, 10.368, 15.695], [8.279, 4.665, 22.839], [3.316, 3.285, 15.784], [6.81, 1.29, 21.427], [2.328, 7.31, 19.9], [8.523, 2.34, 14.787], [7.04, 3.104, 23.322], [9.671, 6.397, 22.851], [4.196, 1.292, 21.478], [4.398, 6.379, 23.362], [6.565, 9.48, 14.798], [3.072, 1.488, 23.124], [10.537, 6.273, 19.433], [8.63, 8.658, 18.078], [7.965, 10.482, 13.488], [5.485, 0.852, 14.779], [7.425, 9.738, 11.599], [4.533, 3.797, 13.108], [5.076, 6.376, 19.671], [10.181, 8.404, 14.059], [2.163, 3.02, 12.42], [4.929, 6.52, 13.777], [0.43, 1.676, 17.299], [1.461, 10.431, 17.924], [9.12, 4.108, 13.622], [0.644, 3.975, 15.882], [4.317, 4.952, 14.832], [10.143, 7.328, 12.477], [9.668, 8.343, 16.066], [6.72, 2.03, 13.729], [0.207, 6.501, 16.32], [9.002, 5.554, 11.946], [4.899, 8.648, 15.48], [5.456, 6.11, 16.313], [9.928, 10.47, 13.654]]}, "run_times": ["melt and quench of 2 cells with the learned potential PET-MAD, 64 runs (166 atoms): 2,042 to 5,586 s each on 4 vCPUs (AMD EPYC, Intel Xeon).", "r²SCAN relaxation, 128 runs (166 atoms): 121 to 901 s each on 16 vCPUs (AMD EPYC, Intel Xeon).", "HSE06 single point, 4 runs (166 atoms): 577 to 1,641 s each on 16 vCPUs (AMD EPYC, Intel Xeon)."]}